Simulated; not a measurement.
{"formula": "Sr2ZnTe2F2", "space_group": "P-4m2", "property": "orbital make-up of the electronic states", "method": {"name": "r²SCAN, with Löwdin's projections of the states", "program": "our DFT code", "known_error": "In our tests on 61 crystals, our DFT code and VASP agreed within 0.05 eV on a centre and 1 point on a share nine times in ten, but another choice of orbitals often changes a share by 10 to 60% of itself, and typically moves a centre by 0.1 eV, or by 0.3 for an early metal's d and 0.7 for a metal's p."}, "notes": ["Our DFT code projects the states on free atoms' orbitals, made orthogonal by Löwdin's method, and our own script averages over energy, so counts and shares are approximate.", "A shell's centre is the mean energy of the middle 80% of its filled states, over all its element's atoms, and its marks are the means around their 10% and 90% points. Its count includes its share of the bonds, so a formally empty shell has one too.", "What a shell has below the lowest energy that is counted, as in the 2s bands of N, O and F, is left out, so its count can be short.", "In our tests against measurement (in arXiv:1505.05245 and arXiv:2007.11150), r²SCAN put the d states of Zn and Cd 1.6 to 3.2 eV too high.", "Energies are from the valence-band top, and states are counted down to −12 eV, or −17 for Zn 3d and Te 5s. A shell may have gaps between its marks, so its centre is a mean and needn't be a level. Weight in a distant band can pull a mark far out, and the centre too.", "The shares of the highest filled and the lowest empty state are means over any states that are degenerate with them. Those within 0.3 eV can differ, since a flatter band nearby can outweigh that state.", "The empty d shell of Sr is projected on for the shares, and not for the counts.", "The d shell of Sr is wide enough to take in part of the neighbours' states, so its weight in the filled states can be too high.", "These states are calculated without spin–orbit coupling, which would split Te 5p.", "The remaining notes are on the crystal's structure and ground state.", "The gap in r²SCAN is typically 20 to 30% too narrow, by our tests.", "With spin–orbit coupling a gap in r²SCAN is usually too narrow, so it needn't be nearer the real one than the gap without."], "caution": "Some of these results are doubtful; see the notes after them.", "structure": {"cell": {"a": 4.24, "c": 9.348}, "sites": [["Sr", "2g", 0, 0.5, 0.3569], ["Zn", "1a", 0, 0, 0], ["Te", "2g", 0, 0.5, 0.8273], ["F", "1c", 0.5, 0.5, 0.5], ["F", "1d", 0, 0, 0.5]], "relaxed_in": "r²SCAN", "starting_structure": "a calculated one from the Open Quantum Materials Database"}, "values": {"filled_shells": {"Zn 3d": {"electrons_per_atom": 10.0, "centre_eV": -6.8, "lower_mark_eV": -6.9, "upper_mark_eV": -6.7}, "Te 5s": {"electrons_per_atom": 1.9, "centre_eV": -10.47, "lower_mark_eV": -10.9, "upper_mark_eV": -8.6}, "Te 5p": {"electrons_per_atom": 5.2, "centre_eV": -1.74, "lower_mark_eV": -4.0, "upper_mark_eV": -0.5}, "F 2p": {"electrons_per_atom": 5.8, "centre_eV": -5.64, "lower_mark_eV": -6.1, "upper_mark_eV": -5.2}}, "shares_within_0.3_eV_of_the_valence_band_top_percent": {"Te 5p": 88, "Sr 4d": 9, "Zn 3d": 1, "F 2p": 1, "the rest": 2}, "shares_within_0.3_eV_of_the_conduction_band_bottom_percent": {"Sr 4d": 16, "Te 5s": 15, "Te 5p": 13, "F 2p": 1, "the rest": 55}, "shares_of_the_highest_filled_state_percent": {"Te 5p": 88, "Sr 4d": 10, "Zn 3d": 1, "F 2p": 1, "the rest": 1}, "shares_of_the_lowest_empty_state_percent": {"Te 5s": 18, "Sr 4d": 14, "Te 5p": 11, "the rest": 57}}, "ground_state": {"method": "r²SCAN", "program": "our DFT code", "energy_above_hull_meV_per_atom": 26, "magnetic_order": "none"}, "notes_on_the_results": {"notes": ["The rest of the states lies in shells that aren't named, such as most elements' outer s, or in no orbital, as between the atoms. At the conduction-band bottom it is so large that the named shells are a poor description. Most metals' empty p shells aren't projected on, so their neighbours' counts and shares take in part of that weight."]}, "run_times": {"this_property": ["Our DFT code, r²SCAN single point with density of states, 2 runs (7 atoms, 108 k-points, 1,014-point k-mesh for the density of states): 34 s each on 4 vCPUs (AMD EPYC).", "Of these, the runs added for the analysis of the shells (methods run: r²SCAN) used 2.3 vCPU-minutes.", "Of these, the runs added for the analysis of the band edges (methods run: r²SCAN) used 2.3 vCPU-minutes.", "A calculation may also rest on runs that weren't added for it."]}}